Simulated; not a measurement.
{"formula": "AuSb2Xe2F12", "space_group": "P-1", "property": "effective masses", "method": {"name": "r²SCAN+rVV10 without spin–orbit coupling or phonons, as the bare bands' conductivity masses, averaged over each edge's carriers at 300 K", "program": "The DFT code and BoltzTraP2 26.3.1"}, "notes": ["A carrier's mass is the harmonic mean over directions.", "The distance to the next band is the least at one k-point, among the states within 0.1 eV of the edge.", "Spin–orbit coupling on its heavy atoms can change the masses markedly.", "The moments are held in their order, which a real crystal may have lost at 300 K. Another order, even of nearly the same energy, can halve or double a heavy mass.", "Values are capped at 50 mₑ. A heavier mass is only rough, and the interpolation's noise can make it far too light.", "The remaining notes are on the crystal's structure and ground state.", "Without a U, the gap in r²SCAN+rVV10 of a compound with moments on an open d shell can be several times too narrow.", "r²SCAN+rVV10 can choose the wrong magnetic order, or give one to a crystal that really has none."], "caution": "Some of these results are doubtful; see the notes after them.", "values": {"electron_mass_mₑ": 40, "electron_masses_by_direction_mₑ": {"at 14° from [01−1]": 16, "at 22° from [110]": "over 50", "at 19° from [1−1−1]": "over 50"}, "electron_density_of_states_mass_mₑ": 15, "effective_density_of_conduction_states_at_300_K_per_cm3": 1.5e+21, "distance_to_the_next_conduction_band_of_its_spin_eV": 2.51, "hole_mass_mₑ": 24, "hole_masses_by_direction_mₑ": {"at 6° from [01−1]": 9.2, "at 30° from [110]": "over 50", "at 11° from [1−1−1]": "over 50"}, "hole_density_of_states_mass_mₑ": 14, "effective_density_of_valence_states_at_300_K_per_cm3": 1.4e+21, "distance_to_the_next_valence_band_of_its_spin_eV": 0.63}, "structure": {"cell": {"a": 5.111, "b": 7.622, "c": 7.81, "alpha": 93.03, "beta": 89.8, "gamma": 100.1}, "sites": [["Au", "1a", 0, 0, 0], ["Sb", "2i", 0.4495, 0.6965, 0.7503], ["Xe", "2i", 0.0561, 0.7994, 0.2724], ["F", "2i", 0.1405, 0.6531, 0.8851], ["F", "2i", 0.2215, 0.2347, 0.3573], ["F", "2i", 0.277, 0.5844, 0.5517], ["F", "2i", 0.3776, 0.1726, 0.0385], ["F", "2i", 0.3584, 0.9189, 0.7014], ["F", "2i", 0.4493, 0.5132, 0.1804]], "relaxed_in": "r²SCAN+rVV10", "starting_structure": "a calculated one from the Materials Project"}, "ground_state": {"method": "r²SCAN+rVV10", "program": "dft", "energy_above_hull_meV_per_atom": 0, "magnetic_order": "antiferromagnetic"}, "notes_on_the_results": {"notes": ["Electrons: 15.6 mₑ at 14° from [01−1], 99 at 22° from [110] and 2500 at 19° from [1−1−1], with a harmonic mean of 40.3. Their density-of-states mass, with all bands and valleys, is 15.2 mₑ. At the edge's own wavevector, the next band of its spin lies 3.17 eV higher. Among the states within 0.1 eV of the edge, that vertical distance falls to about 2.51 eV.", "Holes: 9.18 mₑ at 6° from [01−1], 93 at 30° from [110] and 270 at 11° from [1−1−1], with a harmonic mean of 24.3. Their density-of-states mass, with all bands and valleys, is 14.4 mₑ. At the edge's own wavevector, the next band of its spin lies 0.73 eV lower. Among the states within 0.1 eV of the edge, that vertical distance falls to about 0.63 eV.", "The gap of these bands, 1.04 eV, is well under HSE06's, 2.13, so their edges may be other states than the real ones, or have other shapes.", "The magnetic cell is twice as large as the crystal's primitive cell. That folds the bands, so the next band can be the same one, brought from another wavevector.", "The remaining notes are on the crystal's structure and ground state.", "The crystal's relaxation moved far from the starting structure."], "on_the_method": {"known_error": "We have no test on magnets or on crystals of molecules or on bands as narrow as its electrons' and holes', whose masses depend strongly on the functional, and whose real carriers often hop as small polarons."}}, "run_times": {"this_property": ["r²SCAN+rVV10 single point with band energies, 7 runs (34 atoms, 80 k-points, spin-polarised): from 49 s (bands at 1 k-point) to 3.0 min (bands at 160 k-points) on 16 vCPUs (AMD EPYC), summing to 16 min.", "BoltzTraP2, band interpolation and Boltzmann transport (34 atoms, 4 bands, 276 irreducible k-points): 2 s on 4 vCPUs (AMD EPYC).", "Together these used 4.3 vCPU-hours."]}}